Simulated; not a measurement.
{"formula": "Y2SnAs", "space_group": "R-3m", "property": "electric field gradients and quadrupole couplings", "method": {"name": "r²SCAN+rVV10", "program": "dft", "known_error": "In our tests on 74 crystals, 83 quadrupole couplings of various elements lay typically 10% from the measured ones, and within 25% four times in five, though small ones can be far off."}, "notes": ["The gradients are for atoms at rest. Vzz is the tensor's principal value of largest size. A coupling is the size of eQVzz/h, for the isotope's tabulated quadrupole moment Q (Stone, IAEA, INDC(NDS)-0833, 2021).", "Spin–orbit coupling is left out, which can move the gradients at and beside Sn. In our tests it moved some heavy elements' by next to nothing, and Bi's in Bi₂Se₃ by over half."], "caution": "Some of these results are doubtful; see the notes after them.", "structure": {"cell": {"a": 4.041, "c": 22.721}, "sites": [["Y", "6c", 0, 0, 0.2397], ["Sn", "3a", 0, 0, 0], ["As", "3b", 0, 0, 0.5]], "relaxed_in": "r²SCAN+rVV10", "starting_structure": "a calculated one from the Alexandria database"}, "values": {"sites": {"Y": {"Vzz_1e21_V_per_m2": -0.63, "asymmetry": 0.0}, "Sn": {"Vzz_1e21_V_per_m2": -26.8, "asymmetry": 0.0}, "As": {"Vzz_1e21_V_per_m2": -0.11, "asymmetry": 0.0, "Vzz_axis": "along c", "isotope": "75As", "quadrupole_coupling_size_MHz": 0.825, "highest_NQR_line_MHz": 0.413}}}, "ground_state": {"method": "r²SCAN+rVV10", "program": "dft", "energy_above_hull_meV_per_atom": 92, "magnetic_order": "none"}, "notes_on_the_results": {"notes": ["By Löwdin's projections, As's p orbital along the axis of Vzz holds 1.36 electrons, and the two across it 1.34 each on average. These counts move charge from anions to cations, so they compare only between sites with like neighbours, and to about 0.03 electron. In our tests an imbalance of under 0.2 electron followed the gradient poorly.", "At Y and Sn, a coarser mesh of k-points may change the gradient by up to a quarter, or by 0.04 × 10²¹ V/m² where it is small."]}, "run_times": {"this_property": ["r²SCAN+rVV10 single point with electric field gradients, 2 runs (4 atoms): 14 s (4,000 k-points) and 27 s (10,800 k-points) on 16 vCPUs (Intel Xeon).", "r²SCAN+rVV10 single point (4 atoms, 2,646 k-points): 6 s on 16 vCPUs (AMD EPYC).", "Together these used 13 vCPU-minutes."]}}